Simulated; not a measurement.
{"formula": "Na2Ca4ZrNbSi4O17F", "space_group": "P2_1", "property": "band gap", "method": {"name": "HSE06, without phonons or spin–orbit coupling, but for the values that name the coupling", "program": "dft"}, "notes": ["Coordinates of k are in the reciprocal axes of the conventional cell."], "caution": "The crystal's structure or ground state is in some doubt; see the notes after the results.", "structure": {"cell": {"a": 7.294, "b": 10.259, "c": 10.837, "beta": 108.96}, "sites": [["Na", "2a", 0.0524, 0, 0.3675], ["Na", "2a", 0.1874, 0.1492, 0.122], ["Ca", "2a", 0.0531, 0.3801, 0.3481], ["Ca", "2a", 0.1989, 0.7645, 0.1533], ["Ca", "2a", 0.2989, 0.262, 0.854], ["Ca", "2a", 0.4461, 0.4916, 0.6337], ["Zr", "2a", 0.4467, 0.8734, 0.658], ["Nb", "2a", 0.3037, 0.6346, 0.865], ["Si", "2a", 0.0648, 0.6943, 0.4391], ["Si", "2a", 0.135, 0.4464, 0.0721], ["Si", "2a", 0.3034, 0.956, 0.921], ["Si", "2a", 0.3756, 0.1952, 0.5665], ["O", "2a", 0.0194, 0.7193, 0.2864], ["O", "2a", 0.0641, 0.7022, 0.7777], ["O", "2a", 0.0795, 0.981, 0.9171], ["O", "2a", 0.1151, 0.3209, 0.9814], ["O", "2a", 0.1386, 0.2055, 0.524], ["O", "2a", 0.1521, 0.5524, 0.4903], ["O", "2a", 0.1816, 0.8182, 0.5256], ["O", "2a", 0.2021, 0.5794, 0.0178], ["O", "2a", 0.2716, 0.4192, 0.2219], ["O", "2a", 0.274, 0.4747, 0.7856], ["O", "2a", 0.2912, 0.9586, 0.7678], ["O", "2a", 0.3795, 0.8169, 0.9899], ["O", "2a", 0.4092, 0.3007, 0.4633], ["O", "2a", 0.4191, 0.0819, 0.9961], ["O", "2a", 0.4275, 0.0471, 0.5402], ["O", "2a", 0.4558, 0.6988, 0.7557], ["O", "2a", 0.4784, 0.2524, 0.71], ["F", "2a", 0.2432, 0.9699, 0.2396]], "relaxed_in": "r²SCAN", "starting_structure": "a calculated one from the Materials Project"}, "values": {"band_gap_eV": 5.72, "gap_type": "direct", "valence_top_at": "zone-boundary point k = (0.5, 0, −0.5)", "conduction_bottom_at": "zone-boundary point k = (0.5, 0, −0.5)", "least_direct_gap_eV": 5.72, "band_gap_with_spin_orbit_eV": 5.71}, "ground_state": {"method": "r²SCAN", "program": "dft", "energy_above_hull_meV_per_atom": 0, "band_gap_eV": 4.53, "magnetic_order": "none"}, "notes_on_the_results": {"notes": ["The conduction bands are as low at the zone-boundary point k = (0, 0, 0.5), to within 0.01 eV.", "The gap with spin–orbit coupling is HSE06's, less the 0.01 eV that the coupling takes from the gap in r²SCAN on this structure.", "The remaining notes are on the crystal's structure and ground state.", "Learned potentials relaxed some other structures of this formula and put them higher, and DFT didn't calculate them, so one may still be lower."], "on_the_method": {"known_error": "In our tests on 35 oxides of early transition metals to which it gave over 4 eV, HSE06's gap was always wider than the measured one, mostly an edge of absorption, by 1.0 eV on average."}}, "run_times": {"this_property": ["HSE06 single point with band energies (60 atoms, 6 k-points, bands at 6 k-points): 43 s on 16 vCPUs (AMD EPYC).", "r²SCAN+SOC single point with band energies (60 atoms, 20 k-points, with a search for the band edges over many further k-points): 6.9 min on 16 vCPUs (AMD EPYC).", "Together these used 2.0 vCPU-hours.", "Of these, the runs added for a study of the band edges with spin–orbit coupling (methods run: r²SCAN+SOC) used 1.8 vCPU-hours.", "A calculation may also rest on runs that weren't added for it."]}}